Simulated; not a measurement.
{"formula": "TbOsGa3", "space_group": "Pm-3m", "property": "surface energy and work function", "of": {"face": "(1 0 0)", "terminations": ["4 Ga, with TbOs2 at 1.34 Å beneath it as cut", "Tb2OsGa, with 4 Ga at 1.86 Å beneath it as cut"]}, "method": {"name": "r²SCAN on a slab", "program": "our DFT code", "known_error": "In our r²SCAN tests, work functions were 0.2 eV too low on average and up to 0.7 (37 faces of 16 crystals), and five elements' mean surface energies within 21% of measurement; compounds' are untested."}, "notes": ["The surface stress is rough: in our test on one face of a metal, it went from 0.8 to 1.9 N/m with the mesh and the thickness.", "The cut breaks 22.0 Tb–Ga (2.95 to 3.20 Å), 9.8 Ga–Ga (3.22 Å), 9.8 Os–Ga (2.65 Å) and 4.9 Tb–Os (3.20 Å) bonds per nm², for the two new faces together.", "The slab's two sides differ, so its energy and stress are their means, and any pair of numbers is in the order of the terminations.", "The slab is bare and stoichiometric. A learned potential (PET-OMat) chose its cut and starting positions, from which r²SCAN relaxed it, with its middle held. A reconstruction may have been missed, and no other thickness was tried.", "The values leave out spin–orbit coupling.", "The remaining notes are on the crystal's structure and ground state.", "Tb is calculated as trivalent, with its 4f electrons held in the core, so their moment and levels are left out. Its PAW file is pslibrary's, regenerated with an added f projector that was set by agreement with VASP.", "The ground state's values with spin–orbit coupling are our DFT code's without it, plus the changes that VASP finds in r²SCAN, since our DFT code can't add it with our PAW files that hold 4f electrons in the core."], "values": {"mean_surface_energy_J_per_m2": 1.58, "work_function_eV": [3.82, 3.43], "mean_tensile_surface_stress_averaged_over_directions_N_per_m": 1.4, "outer_atoms_move_out_from_slab_middle_A": [{"Ga": -0.09}, {"Tb": 0.03, "Os": -0.25, "Ga": -0.08}]}, "structure": {"cell": {"a": 6.395}, "sites": [["Tb", "3c", 0, 0.5, 0.5], ["Os", "3d", 0.5, 0, 0], ["Ga", "1b", 0.5, 0.5, 0.5], ["Ga", "8g", 0.2089, 0.2089, 0.2089]], "relaxed_in": "r²SCAN", "starting_structure": "a measured one from the Crystallography Open Database", "slab": {"atoms": 30, "thickness_A": 12.8, "surface_cell": {"a": 6.4, "b": 6.4, "gamma": 90.0}}}, "ground_state": {"method": "r²SCAN", "program": "our DFT code", "energy_above_hull_meV_per_atom": 8, "magnetic_order_without_4f_moments": "none"}, "run_times": {"this_property": ["The learned potential PET-OMat, first guess at the structure, which DFT may not use (15 atoms): 11 s on 4 vCPUs (AMD EPYC).", "The learned potential PET-OMat, screening and relaxations of candidate slabs, 3 runs (at most 112 atoms): from 49 s (1 face) to 2.2 min (8 faces) on 16 vCPUs (Intel Xeon), summing to 4.0 min.", "Our DFT code, r²SCAN relaxation in a fixed cell, 4 runs (cell with vacuum): from 27 s (30 atoms, 36 k-points, 5 steps) to 8.5 min (90 atoms, 12 k-points, 8 steps) on 16 vCPUs, summing to 11 min.", "Our DFT code, r²SCAN single point, 6 runs: from 16 s (15 atoms, 891 k-points) to 3.3 min (90 atoms, 24 k-points, cell with vacuum) on 16 vCPUs, summing to 6.5 min.", "Our DFT code, r²SCAN single point, 2 runs (15 atoms): 54 s (648 k-points) and 2.0 min (810 k-points) on 4 vCPUs (Intel Xeon).", "Together these used 5.8 vCPU-hours.", "These runs were for 4 cuts of its faces together."]}}